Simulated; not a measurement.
{"formula": "RbAgMnCl5", "space_group": "C2/c", "property": "electric field gradients and quadrupole couplings", "method": {"name": "r²SCAN+U+rVV10 (U = 1.7 eV on Mn)", "program": "dft", "known_error": "In our tests on 74 crystals, none a known magnet or with a U, 83 quadrupole couplings lay typically 10% from the measured ones, but small ones can be far off, and in four salts with nearly degenerate d orbitals Fe's Mössbauer splittings were mostly 1.6 to 3 times too large."}, "notes": ["The gradients are for atoms at rest. Vzz is the tensor's principal value of largest size. A coupling is the size of eQVzz/h, for the isotope's tabulated quadrupole moment Q (Stone, IAEA, INDC(NDS)-0833, 2021). A site's number counts its element's sites in the structure's order.", "The gradients are those of the magnetic state, whose order, uneven filling of the orbitals or slight distortion can give a site a gradient or an asymmetry that the structure's symmetry forbids. Where it makes a site's atoms differ, the largest is given. An NQR line leaves out the hyperfine field of that order, which would split it.", "The remaining notes are on the crystal's structure and ground state.", "In our tests on five chlorides and bromides, the gap in r²SCAN with a U was up to 1.5 eV too narrow.", "r²SCAN+U+rVV10 can choose the wrong magnetic order, or give one to a crystal that really has none."], "caution": "Some of these results are doubtful; see the notes after them.", "values": {"sites": {"Rb": {"Vzz_1e21_V_per_m2": 2.64, "asymmetry": 0.34, "isotope": "87Rb", "quadrupole_coupling_size_MHz": 8.51, "highest_NQR_line_MHz": 4.34}, "Ag": {"Vzz_1e21_V_per_m2": -6.21, "asymmetry": 0.81}, "Mn": {"Vzz_1e21_V_per_m2": -2.5, "asymmetry": 0.67, "isotope": "55Mn", "quadrupole_coupling_size_MHz": 20.0, "highest_NQR_line_MHz": 5.58}, "Cl1": {"Vzz_1e21_V_per_m2": 25.4, "asymmetry": 0.21, "Vzz_axis": "along c", "isotope": "35Cl", "quadrupole_coupling_size_MHz": 50.2, "highest_NQR_line_MHz": 25.3}, "Cl2": {"Vzz_1e21_V_per_m2": 12.5, "asymmetry": 0.59, "Vzz_axis": "at 49° to its shortest bond (to Mn)", "isotope": "35Cl", "quadrupole_coupling_size_MHz": 24.7, "highest_NQR_line_MHz": 13.1}, "Cl3": {"Vzz_1e21_V_per_m2": 7.49, "asymmetry": 0.32, "Vzz_axis": "towards a neighbouring Mn", "isotope": "35Cl", "quadrupole_coupling_size_MHz": 14.8, "highest_NQR_line_MHz": 7.52}}}, "structure": {"cell": {"a": 9.016, "b": 11.623, "c": 9.026, "beta": 110.5}, "sites": [["Rb", "4e", 0, 0.3571, 0.25], ["Ag", "4a", 0, 0, 0], ["Mn", "4e", 0, 0.7, 0.25], ["Cl", "4e", 0, 0.0709, 0.25], ["Cl", "8f", 0.1228, 0.1907, 0.6022], ["Cl", "8f", 0.1778, 0.4125, 0.95]], "relaxed_in": "r²SCAN+U+rVV10 (U = 1.7 eV on Mn)", "starting_structure": "a calculated one from the Alexandria database"}, "ground_state": {"method": "r²SCAN+U+rVV10", "program": "dft", "energy_above_hull_meV_per_atom": 77, "magnetic_order": "antiferromagnetic"}, "notes_on_the_results": {"notes": ["Where the asymmetry is near 1, Vzz's sign and axis say little.", "The remaining notes are on the crystal's structure and ground state.", "The crystal's relaxation moved far from the starting structure.", "The electrons with a U may settle in several states, and this is the lowest that a search found in this cell."]}, "run_times": {"this_property": ["r²SCAN+U+rVV10 single point with electric field gradients (16 atoms, 100 k-points, spin-polarised): 3.0 min on 16 vCPUs (Intel Xeon).", "r²SCAN+U+rVV10 single point (16 atoms, 100 k-points, spin-polarised): 4.9 min on 16 vCPUs (Intel Xeon).", "Together these used 2.1 vCPU-hours."]}}